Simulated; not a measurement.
{"formula": "TaRuAs", "space_group": "F-43m", "property": "Pockels effect", "method": {"name": "r²SCAN perturbation theory for χ⁽²⁾, the Raman tensors, the Born charges and the vibrations at Γ, in a clamped cell at 0 K and at low optical frequency", "program": "The DFT code, with our own scripts for combining those by Veithen, Gonze and Ghosez's formula", "known_error": "In our tests on three crystals whose gaps in r²SCAN are under 1.5 eV, CdSe's r was 0.9 times the measured one, GaAs's 1.4 times, and CuCl's had the wrong sign."}, "notes": ["r is in Voigt's notation, with x, y and z along a, b and c. Symmetry gives the entries that aren't listed, and all change sign in the inverted crystal.", "Each largest value is over all polarisations of the light and directions of the field. The field's sense, which isn't given, is the one that makes r positive, and its parts' signs follow that.", "A field E changes the refractive index n by −n³rE/2.", "A direction in square brackets is a lattice vector's.", "The values leave out spin–orbit coupling."], "structure": {"cell": {"a": 5.934}, "sites": [["Ta", "4a", 0, 0, 0], ["Ru", "4c", 0.25, 0.25, 0.25], ["As", "4b", 0.5, 0.5, 0.5]], "relaxed_in": "r²SCAN", "starting_structure": "a calculated one from the Alexandria database"}, "values": {"largest_r_pm_per_V": 0.85, "largest_n3r_pm_per_V": 65.0, "largest_n3r_over_the_permittivity_along_the_field_pm_per_V": 2.24, "of_the_largest_r": {"light_polarised": "along [111]", "field": "along [111]", "electrons_part_pm_per_V": -0.48, "ions_part_pm_per_V": 1.33, "clamped_permittivity_along_the_field": 29.0, "vibrations_that_give_most": [{"frequency_cm-1": 244, "part_pm_per_V": 0.92, "kinetic_energy": "67% on Ru and 25% on As"}, {"frequency_cm-1": 179, "part_pm_per_V": 0.41, "kinetic_energy": "54% on As and 41% on Ta"}]}, "r_pm_per_V": {"r41": -0.74}, "electrons_parts_pm_per_V": {"r41": 0.41}, "ions_parts_pm_per_V": {"r41": -1.15}, "refractive_index": 4.239}, "ground_state": {"method": "r²SCAN", "program": "dft", "energy_above_hull_meV_per_atom": 0, "magnetic_order": "none"}, "notes_on_the_results": {"notes": ["The electrons' response keeps r²SCAN's own gap, which is about 0.9 eV on its k-mesh, though a mesh can miss the band edges. The cell is clamped, as above its acoustic resonances, so the part that a piezoelectric strain adds is left out.", "The product n³r is largest for about the same light and field as r.", "The ratio of n³r to the clamped permittivity along the field is largest for about the same light and field as r.", "The remaining notes are on the crystal's structure and ground state.", "At its size, the gap in r²SCAN is typically 20 to 40% too narrow, by our tests, and can be under half the real one."]}, "run_times": {"this_property": ["r²SCAN DFPT Raman tensors and χ⁽²⁾ with their ground state (3 atoms, 6×6×6 k-mesh, 9×9×9 k-mesh for the density and further k-points of its own for the field's response): 33 s on 16 vCPUs (AMD EPYC).", "r²SCAN DFPT Γ-point phonons, permittivity and Born charges with their ground state (3 atoms, 432 k-points, further k-points of its own for the field's response): 23 s on 4 vCPUs (AMD EPYC).", "Together these used 10 vCPU-minutes."]}}